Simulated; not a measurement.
{"formula": "CaPdZnGe2", "space_group": "I-4m2", "property": "optical response and colour of a metal", "method": {"name": "r²SCAN", "program": "dft", "known_error": "In our tests on 21 metals, its reflectance near 633 nm missed the measured one by 4 percentage points in the median, but by 19 to 28 in copper, TiN and AuAl₂, and in an earlier test by 38 in VN."}, "notes": ["The spectrum is that of independent particles, without local fields or spin–orbit coupling. The free electrons' damping isn't calculated, but taken as 0.1 eV. The transitions between bands are smeared by 0.1 eV, and their lifetimes, which would smooth peaks and dips, are left out.", "A reflectance is a flat surface's at normal incidence, and the colour is that of its mirror reflection in daylight. They and ε are means over polarisations. The film is free-standing and has that mean ε, and the sunlight is AM1.5G. The sphere is far smaller than the wavelength, and a value for a range is a mean over photon energy. The dip is the lowest clear local minimum from 390 to 750 nm, and its place is only rough.", "The lowest plasmon is taken as the first energy at which ε₁ rises through zero with an ε₂ under 2, or under 5 if that zero is sharp. The strongest peak of energy loss can lie far higher. Over 8 eV ε₁ often grazes zero, so the plasmon can be many eV wide, and another zero could have counted. Its energy hasn't been tested against measurement."], "values": {"unscreened_plasma_energy_of_free_electrons_eV": 5.04, "least_unscreened_plasma_energy_over_polarisations_eV": 4.93, "polarisation_of_plasmon_and_onset": "none, as they are those of the mean ε", "lowest_plasmon_eV": 14.71, "interband_onset_eV": null, "reflectance_percent": {"450 nm": 46, "550 nm": 41, "633 nm": 44, "650 nm": 43}, "permittivity_at_633_nm": {"ε1": 1.4, "ε2": 15}, "dip_in_reflectance": {"wavelength_nm": 700, "reflectance_percent": 40}, "interband_ε2": {"0.5 eV": 27, "0.75 eV": 32, "1 eV": 24, "1.25 eV": 14, "1.5 eV": 11, "2 eV": 14, "3 eV": 17, "5 eV": 7.2}, "colour_CIELAB": {"L*": 71, "a*": 4, "b*": -5, "C*": 7}, "sunlight_absorbed_by_an_opaque_piece_percent": 46, "daylight_through_a_10_nm_film_percent": 35, "width_of_hyperbolic_range_eV": 0.0, "absorption_of_a_small_sphere_in_water_um2_per_um3": {"400 to 700 nm": 14, "700 to 1350 nm": 10}, "mean_interband_ε2_from_800_to_2500_nm": 22}, "structure": {"cell": {"a": 4.174, "c": 10.668}, "sites": [["Ca", "2a", 0, 0, 0], ["Pd", "2c", 0, 0.5, 0.25], ["Zn", "2d", 0, 0.5, 0.75], ["Ge", "4e", 0, 0, 0.3848]], "relaxed_in": "r²SCAN", "starting_structure": "a calculated one from the Alexandria database"}, "ground_state": {"method": "r²SCAN", "program": "dft", "energy_above_hull_meV_per_atom": 0, "magnetic_order": "none"}, "notes_on_the_results": {"notes": ["The free electrons' plasma energy is 5.04 eV (4.9 across c and 5.3 along c). The mean ε₁ first rises through zero at 1.62 eV, but with an ε₂ of 11 that is too damped to count as a plasmon. The lowest zero that is sharp, or has little loss, is the plasmon at 14.71 eV.", "Up to 8 eV, the mean ε₂ of the transitions between bands has local peaks of 33 at 0.7 eV, 15 at 2.0 eV and 17 at 3.0 eV. It is already over 1 at 0.3 eV, the lowest energy that is looked at, so no onset is given. A clear window, in which it stays under 1 just above the plasmon, is looked for only where the plasmon lies under 5 eV.", "At 633 nm, by axis, ε is 2.9 + 9.1i across c and −1.4 + 27i along c. Depending on the polarisation, it reflects 36% across c and 59% along c, a contrast of 23 points.", "Between 0.5 and 5 eV, a small sphere of it in water absorbs with its most prominent peak at 1.61 eV, where its cross-section for each volume is 17 μm² per μm³ and ε is −2.0 + 7.6i for the polarisation that absorbs most. By 5 eV that cross-section has risen further, to 67. The sphere's plasmon needs ε₁ near −3.5 and a small ε₂.", "From 1.93 eV to 3.14 eV, ε₁ is negative for one polarisation and positive for another, and that is the widest of several such stretches. But to count as hyperbolic it has to be larger in size than ε₂ in both, and no such range is 0.05 eV wide. Within that stretch it comes nearest at 2.64 eV, where ε is 11 + 9.1i across c and −6.6 + 13i along c."]}, "run_times": {"this_property": ["r²SCAN single point with independent-particle optics (5 atoms, 800 k-points, 38 empty bands): 15 min on 4 vCPUs (AMD EPYC)."]}}